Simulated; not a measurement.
{"formula": "TiPd2Au", "space_group": "P4/mmm", "property": "optical response and colour of a metal", "method": {"name": "r²SCAN", "program": "dft", "known_error": "In our tests on 21 metals, its reflectance near 633 nm missed the measured one by 4 percentage points in the median, but by 19 to 28 in copper, TiN and AuAl₂, and in an earlier test by 38 in VN."}, "notes": ["The spectrum is that of independent particles, without local fields or spin–orbit coupling. The free electrons' damping isn't calculated, but taken as 0.1 eV. The transitions between bands are smeared by 0.1 eV, and their lifetimes, which would smooth peaks and dips, are left out.", "A reflectance is a flat surface's at normal incidence, and the colour is that of its mirror reflection in daylight. They and ε are means over polarisations. The film is free-standing and has that mean ε, and the sunlight is AM1.5G. The sphere is far smaller than the wavelength, and a value for a range is a mean over photon energy. The dip is the lowest clear local minimum from 390 to 750 nm, and its place is only rough.", "r²SCAN puts the filled d bands of Au too high, so any transitions from them begin too low, in a true metal by some tenths of an eV.", "The lowest plasmon is taken as the first energy at which ε₁ rises through zero with an ε₂ under 2, or under 5 if that zero is sharp. The strongest peak of energy loss can lie far higher. Over 8 eV ε₁ often grazes zero, so the plasmon can be many eV wide, and another zero could have counted. Its energy hasn't been tested against measurement."], "values": {"unscreened_plasma_energy_of_free_electrons_eV": 4.1, "least_unscreened_plasma_energy_over_polarisations_eV": 4.02, "polarisation_of_plasmon_and_onset": "none, as they are those of the mean ε", "lowest_plasmon_eV": 9.76, "interband_onset_eV": null, "reflectance_percent": {"450 nm": 60, "550 nm": 52, "633 nm": 57, "650 nm": 56}, "permittivity_at_633_nm": {"ε1": 13, "ε2": 30}, "dip_in_reflectance": {"wavelength_nm": 530, "reflectance_percent": 52}, "interband_ε2": {"0.5 eV": 13, "0.75 eV": 23, "1 eV": 20, "1.25 eV": 22, "1.5 eV": 24, "2 eV": 30, "3 eV": 33, "5 eV": 7.2}, "colour_CIELAB": {"L*": 78, "a*": 6, "b*": -5, "C*": 8}, "sunlight_absorbed_by_an_opaque_piece_percent": 45, "daylight_through_a_10_nm_film_percent": 17, "width_of_hyperbolic_range_eV": 0.0, "absorption_of_a_small_sphere_in_water_um2_per_um3": {"400 to 700 nm": 7.4, "700 to 1350 nm": 3.9}, "mean_interband_ε2_from_800_to_2500_nm": 21}, "structure": {"cell": {"a": 3.333, "c": 5.684}, "sites": [["Ti", "1a", 0, 0, 0], ["Pd", "2h", 0.5, 0.5, 0.2384], ["Au", "1b", 0, 0, 0.5]], "relaxed_in": "r²SCAN", "starting_structure": "a calculated one from the Alexandria database"}, "ground_state": {"method": "r²SCAN", "program": "dft", "energy_above_hull_meV_per_atom": 59, "magnetic_order": "none"}, "notes_on_the_results": {"notes": ["The free electrons' plasma energy is 4.10 eV (4.1 across c and 4.0 along c). The mean ε₁ first rises through zero at 0.65 eV, but with an ε₂ of 27 that is too damped to count as a plasmon. The lowest zero that is sharp, or has little loss, is the plasmon at 9.76 eV.", "Up to 8 eV, the mean ε₂ of the transitions between bands has local peaks of 30 at 2.0 eV and 37 at 2.8 eV. It is already over 1 at 0.3 eV, the lowest energy that is looked at, so no onset is given. A clear window, in which it stays under 1 just above the plasmon, is looked for only where the plasmon lies under 5 eV.", "At 633 nm, depending on the polarisation, it reflects 55% across c and 59% along c, a contrast of 4 points.", "Between 0.5 and 5 eV, a small sphere of it in water absorbs with its most prominent peak at 2.28 eV, where its cross-section for each volume is 8.3 μm² per μm³ and ε is 2.5 + 19i for the polarisation that absorbs most. By 5 eV that cross-section has risen further, to 75. The sphere's plasmon needs ε₁ near −3.5 and a small ε₂.", "From 0.61 eV to 0.76 eV, ε₁ is negative for one polarisation and positive for another, and that is the widest of several such stretches. But to count as hyperbolic it has to be larger in size than ε₂ in both, and no such range is 0.05 eV wide. Within that stretch it comes nearest at 0.63 eV, where ε is −3.9 + 29i across c and 3.4 + 21i along c."]}, "run_times": {"this_property": ["r²SCAN single point with independent-particle optics (4 atoms, 968 k-points, 484-point k-mesh for the optics, 70 bands, k·p interpolation between the k-points): 63 s on 4 vCPUs (Intel Xeon)."]}}